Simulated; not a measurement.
{"formula": "Ra(OH)Cl", "space_group": "Pnma", "property": "band gap", "method": {"name": "HSE06, without phonons or spin–orbit coupling, but for the values that name the coupling", "program": "dft"}, "notes": ["The change that spin–orbit coupling makes to the gap is from HSE06 made self-consistent with it.", "The remaining notes are on the crystal's structure and ground state.", "Nearly all the compounds of Ra from which the hull is built are copies of like elements' compounds, so a missing competing phase is likelier than usual."], "values": {"band_gap_eV": 6.17, "gap_type": "direct", "valence_top_at": "Γ", "conduction_bottom_at": "Γ", "least_direct_gap_eV": 6.17, "band_gap_with_spin_orbit_eV": 6.06, "least_direct_gap_with_spin_orbit_eV": 6.06}, "structure": {"cell": {"a": 7.59, "b": 4.937, "c": 8.361}, "sites": [["Ra", "4c", 0.1886, 0.25, 0.1068], ["O", "4c", 0.3321, 0.25, 0.4254], ["H", "4c", 0.212, 0.25, 0.4641], ["Cl", "4c", 0.4985, 0.25, 0.8266]], "relaxed_in": "r²SCAN", "starting_structure": "a guess, made by putting other elements into another crystal's structure, with its cell estimated from like compounds, by learned potentials and a fit to DFT's volumes"}, "ground_state": {"method": "r²SCAN", "program": "dft", "energy_above_hull_meV_per_atom": 0, "band_gap_eV": 5.32, "band_gap_with_spin_orbit_eV": 5.27, "magnetic_order": "none"}, "notes_on_the_results": {"on_the_method": {"known_error": "In our tests on 19 crystals other than halides to which it gave over 6 eV, HSE06 missed the measured gap, mostly an edge of absorption, by 0.65 eV on average, and was usually too narrow."}}, "run_times": {"this_property": ["HSE06 single point with band energies, 2 runs (16 atoms, bands at 1 k-point): 9 s (16 k-points) and 10 s (18 k-points) on 16 vCPUs (AMD EPYC).", "HSE06+SOC single point with band energies (16 atoms, 18 k-points, bands at 1 k-point): 8.4 min on 32 vCPUs (Intel Xeon).", "Together these used 4.6 vCPU-hours."]}}